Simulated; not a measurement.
{"formula": "CsErCuSe3", "space_group": "Cmcm", "property": "band gap", "method": {"name": "HSE06, without phonons or spin–orbit coupling", "program": "our DFT code", "known_error": "In our tests HSE06 left no gap in two magnets that are measured to have one of about 1 eV or more."}, "notes": ["The calculation keeps the crystal's symmetry, so it could miss a gap that needs orbitals or charges to order, or atoms to pair.", "The remaining notes are on the crystal's structure and ground state.", "Er is calculated as trivalent, with its 4f electrons held in the core, so their moment and levels are left out. Its PAW file is pslibrary's, regenerated with an added f projector that was set by agreement with VASP."], "caution": "The crystal's structure or ground state is in some doubt; see the notes after the results.", "values": {"band_gap_eV": 0.0, "sizes_of_the_largest_moments_within_atomic_spheres_μB": {"Cu": 0.31, "Se": 0.16}}, "structure": {"cell": {"a": 4.013, "b": 15.603, "c": 10.751}, "sites": [["Cs", "4c", 0, 0.2606, 0.25], ["Er", "4a", 0, 0, 0], ["Cu", "4c", 0, 0.5413, 0.25], ["Se", "4c", 0, 0.952, 0.25], ["Se", "8f", 0, 0.38, 0.5572]], "relaxed_in": "r²SCAN+rVV10", "starting_structure": "a calculated one, made by putting other elements into a structure from the Materials Project or the Crystallography Open Database and relaxing it with the learned potential PET-OMat"}, "ground_state": {"method": "r²SCAN+rVV10", "program": "our DFT code", "energy_above_hull_meV_per_atom": 27, "band_gap_eV": 0.0, "magnetic_order_without_4f_moments": "antiferromagnetic", "kind_of_order_is_decided_in_this_method": false}, "notes_on_the_results": {"notes": ["The remaining notes are on the crystal's structure and ground state.", "The magnetic order is undecided, since the lowest states are too close to rank with confidence. Only some starts reach its moments, and DFT often gives such a metal moments that the real one lacks, so this one's may not be real. In the real crystal, ordered 4f spins can induce such weak moments, and set their order."]}, "run_times": {"this_property": ["Our DFT code, HSE06 single point with band energies (24 atoms, 24 k-points, bands at 9 k-points, spin-polarised): 59 min on 32 vCPUs (Intel Xeon).", "Our DFT code, PBEsol+U single point (24 atoms, 6 k-points, spin-polarised): 53 s on 4 vCPUs (Intel Xeon).", "Our DFT code, HSE06 single point (24 atoms, 24 k-points, spin-polarised): 54 min on 32 vCPUs (Intel Xeon).", "Together these used 60 vCPU-hours."]}}